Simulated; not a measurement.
{"formula": "MgMnSi2O6", "space_group": "C2/c", "property": "dielectric response", "method": {"name": "r²SCAN+U (U = 1.7 eV on Mn) finite displacements for the vibrations and the Born charges, by forces and Berry phases, and HSE06 perturbation theory for the electronic permittivity, at 0 K, in its magnetic order", "program": "dft", "known_error": "In our tests of this method on magnetic insulators in which HSE06 gave a value, most of them with a U, the electronic permittivity was typically 5% from the measured one (12 crystals, whose mean errors reached 10%), and the static one typically 7% (15, many measured at room temperature, whose mean errors reached 21%)."}, "notes": ["Perturbation theory here doesn't take r²SCAN with spin, so the electronic permittivity is HSE06's, on the same structure.", "The indices and the reflectance, at normal incidence, hold well below the gap and above the vibrations, and the polarisability is by Clausius and Mossotti's relation. A single permittivity is a mean over directions, and the single index and the reflectance follow from the mean electronic permittivity. The principal indices are listed lowest first, and the birefringence is their spread.", "Tensors have x along a and y in the plane of a and b, and a Born tensor is that of the atom at its site's listed position, with a row for each direction of the field. An element's sites are numbered in the structure's order.", "The listed frequencies are harmonic, at Γ and transverse, with each degenerate set given once. Stability away from Γ wasn't calculated.", "The remaining notes are on the crystal's structure and ground state.", "In our tests on oxides of divalent Mn or Ni, the gap in r²SCAN with a U was mostly too narrow, by up to 1.8 eV.", "r²SCAN+U can choose the wrong magnetic order, or give one to a crystal that really has none."], "values": {"static_permittivity": 7.28, "electronic_permittivity": 2.79, "ionic_permittivity": 4.49, "refractive_index": 1.67, "principal_refractive_indices": [1.666, 1.668, 1.675], "birefringence": 0.008, "reflectance_below_the_gap": 0.063, "electronic_polarisability_Å3_per_formula_unit": 10.2, "static_permittivity_tensor": [[7.3, 0, -0.28], [0, 8.32, 0], [-0.28, 0, 6.22]], "electronic_permittivity_tensor": [[2.78, 0, 0], [0, 2.78, 0], [0, 0, 2.8]], "born_charges_e": [{"site": "Mg", "mean": 2.08, "tensor": [[2.02, 0, 0.15], [0, 2.13, 0], [0.13, 0, 2.09]]}, {"site": "Mn", "mean": 2.36, "tensor": [[2.31, 0, -0.07], [0, 2.42, 0], [-0.1, 0, 2.35]]}, {"site": "Si", "mean": 3.24, "tensor": [[3.24, 0.19, -0.06], [0.13, 3.09, 0.23], [-0.02, 0.32, 3.4]]}, {"site": "O1", "mean": -1.78, "tensor": [[-1.73, -0.64, 0], [-0.66, -2.09, -0.11], [-0.02, -0.09, -1.51]]}, {"site": "O2", "mean": -1.84, "tensor": [[-2.16, -0.07, -0.31], [-0.01, -1.54, 0.02], [-0.29, -0.01, -1.82]]}, {"site": "O3", "mean": -1.84, "tensor": [[-1.51, 0.49, 0.33], [0.43, -1.73, -0.65], [0.3, -0.64, -2.29]]}], "infrared_active_frequencies_cm-1": [139, 166, 183, 232, 243, 244, 265, 296, 314, 318, 382, 395, 396, 421, 463, 477, 501, 517, 539, 614, 741, 883, 935, 940, 998, 1030, 1054], "permittivity_that_each_adds": [0.04, 0.75, 0.15, 0.5, 0.01, 0.02, 0.52, 0.53, 0.07, 0.01, 0.01, 0.09, 0.12, 0.26, 0.01, 0.2, 0.39, 0.0, 0.08, 0.08, 0.0, 0.09, 0.18, 0.19, 0.06, 0.08, 0.07], "other_optical_frequencies_cm-1": [104, 114, 131, 157, 162, 179, 196, 238, 247, 283, 299, 300, 319, 333, 337, 393, 458, 470, 492, 492, 546, 569, 649, 723, 881, 933, 992, 1011, 1021, 1025], "highest_polar_longitudinal_frequency_cm-1": 1131}, "measured": ["Measured on MnMgSi2O6 (kanoite, P21/c): refractive index 1.717 (at 589 nm, middle principal value, natural, Mn1.02Mg0.88Fe0.10).", "Measured on MnMgSi2O6 (kanoite, P21/c): refractive index 1.728 (at 589 nm, greatest principal value, natural, Mn1.02Mg0.88Fe0.10)."], "structure": {"cell": {"a": 10.208, "b": 8.99, "c": 5.394, "beta": 112.45}, "sites": [["Mg", "4e", 0, 0.2588, 0.25], ["Mn", "4e", 0, 0.8977, 0.25], ["Si", "8f", 0.2065, 0.4125, 0.6916], ["O", "8f", 0.1193, 0.2608, 0.6426], ["O", "8f", 0.1225, 0.0979, 0.1764], ["O", "8f", 0.1542, 0.5261, 0.8768]], "relaxed_in": "r²SCAN+U (U = 1.7 eV on Mn)", "starting_structure": "a calculated one from the Materials Project"}, "ground_state": {"method": "r²SCAN+U", "program": "dft", "energy_above_hull_meV_per_atom": 33, "magnetic_order": "antiferromagnetic"}, "notes_on_the_results": {"notes": ["Of the 4.49 that the ions add to the mean permittivity, 0.75 comes from the vibration at 166 cm⁻¹ (kinetic energy 52% O, 34% Mn and 11% Si), 0.53 from that at 296 cm⁻¹ (55% Mg, 24% O and 17% Mn) and 0.52 from that at 265 cm⁻¹ (49% O, 36% Mg and 11% Si). The polar vibrations' mean frequency, weighted by what each adds and taken over inverse squares, is 267 cm⁻¹.", "The lowest optical vibration's kinetic energy is 74% O and 24% Si, and the highest one's 61% O and 39% Si.", "The structure's symmetry forbids piezoelectricity.", "For comparison, the crystal was relaxed again and calculated wholly in PBEsol, with a U of 3.9 eV on Mn. Its volume there is 0.4% larger. Its gap on the k-mesh is then 3.27 eV. That gives a mean electronic permittivity of 3.04 and a static one of 7.79, with the lowest vibration at 103 cm⁻¹. That relaxation, and any run in PBEsol with phonons or Berry phases, count in this record's times, but not in its values.", "The remaining notes are on the crystal's structure and ground state.", "The crystal lies 33 meV per atom above another structure of this formula, one from the Materials Project in space group Pbca."]}, "run_times": {"this_property": ["r²SCAN+U finite-difference Γ-point phonons with their ground state (20 atoms, 45 k-points, spin-polarised): 14 min on 16 vCPUs (Intel Xeon).", "r²SCAN+U single point with Berry-phase polarisation, 31 runs (20 atoms, 80 k-points, spin-polarised): 7 to 47 s each on 16 vCPUs, summing to 11 min.", "HSE06 single point (20 atoms, 12 k-points, spin-polarised): 43 s on 16 vCPUs (Intel Xeon).", "HSE06 DFPT permittivity and Born charges with their ground state (20 atoms, 12 k-points, further k-points of its own for the field's response, spin-polarised): 7.5 min on 16 vCPUs (Intel Xeon).", "PBEsol+U single point, 2 runs (20 atoms, spin-polarised): 20 s (45 k-points) and 88 s (175 k-points) on 4 vCPUs (Intel Xeon).", "PBEsol+U relaxation (20 atoms, 45 k-points, spin-polarised, 7 steps): 42 s on 4 vCPUs (Intel Xeon 6975P-C).", "PBEsol+U single point with band energies, 2 runs (20 atoms, 175 k-points, spin-polarised): 58 s (bands at 79 k-points) and 2.0 min (bands at 23 k-points) on 4 vCPUs.", "PBEsol+U DFPT Γ-point phonons, permittivity and Born charges with their ground state (20 atoms, 45 k-points, further k-points of its own for the field's response, spin-polarised): 54 s on 16 vCPUs (AMD EPYC).", "Together these used 9.4 vCPU-hours."]}}